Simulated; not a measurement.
{"formula": "Rb2CaUS4", "space_group": "P2/m", "property": "effective masses", "method": {"name": "r²SCAN+rVV10 without spin–orbit coupling or phonons, as the bare bands' conductivity masses, averaged over each edge's carriers at 300 K", "program": "The DFT code and BoltzTraP2 26.3.1"}, "notes": ["A carrier's mass is the harmonic mean over directions.", "The distance to the next band is the least at one k-point, among the states within 0.1 eV of the edge.", "A density-of-states mass is that of one band with both spins which would hold as many carriers.", "The moments are held in their order, which a real crystal may have lost at 300 K. Another order, even of nearly the same energy, can halve or double a heavy mass.", "Values are capped at 50 mₑ. A heavier mass is only rough, and the interpolation's noise can make it far too light.", "In reality an actinide's 5f bands are much changed by spin–orbit coupling and by correlation, which are left out, so the figures for any edge that is made of them are only a rough guide.", "Coordinates of k are in the reciprocal axes of the conventional cell.", "The remaining notes are on the crystal's structure and ground state.", "A partly filled 5f shell has several states in r²SCAN, and a calculation can end in one that is up to 0.1 eV per atom above the lowest, with another gap and another ranking of the magnetic orders.", "The ground state's moments on uranium are the spins alone, without the orbital moments that spin–orbit coupling brings. The real moments on uranium, and their order, may be quite different, or they may vanish.", "r²SCAN puts the filled 5f levels of uranium too high and the empty ones too low, so the real gap may be much wider than r²SCAN's.", "r²SCAN+rVV10 can choose the wrong magnetic order, or give one to a crystal that really has none."], "caution": "Some of these results are doubtful; see the notes after them.", "structure": {"cell": {"a": 7.075, "b": 4.156, "c": 7.932, "beta": 107.4}, "sites": [["Rb", "1a", 0, 0, 0], ["Rb", "1e", 0.5, 0.5, 0], ["Ca", "1f", 0, 0.5, 0.5], ["U", "1g", 0.5, 0, 0.5], ["S", "2m", 0.2483, 0, 0.6934], ["S", "2n", 0.2786, 0.5, 0.3055]], "relaxed_in": "r²SCAN+rVV10", "starting_structure": "a calculated one from the Alexandria database"}, "values": {"electron_mass_mₑ": 3.3, "electron_masses_by_direction_mₑ": {"at 2° from a": 2.2, "along b": 2.4, "at 2° from the normal to the ab plane": "over 50"}, "electron_density_of_states_mass_mₑ": 2.9, "effective_density_of_conduction_states_at_300_K_per_cm3": 1.2e+20, "conduction_bottom_at": "zone-boundary point k = (0, 0.5, 0.5)", "distance_to_the_next_conduction_band_of_its_spin_eV": 0.15, "distance_to_the_conduction_bottom_of_the_other_spin_eV": 0.86, "hole_mass_mₑ": 2.0, "hole_masses_by_direction_mₑ": {"along b": 0.7, "at 13° from [101]": 27, "at 6° from [10−1]": "over 50"}, "hole_density_of_states_mass_mₑ": 2.9, "effective_density_of_valence_states_at_300_K_per_cm3": 1.2e+20, "valence_top_at": "Γ", "distance_to_the_next_valence_band_of_its_spin_eV": 0.39, "distance_to_the_valence_top_of_the_other_spin_eV": 1.6}, "ground_state": {"method": "r²SCAN+rVV10", "program": "dft", "energy_above_hull_meV_per_atom": 0, "magnetic_order": "ferromagnetic", "kind_of_order_is_decided_in_this_method": false}, "notes_on_the_results": {"notes": ["Electrons, whose edge lies at the zone-boundary point k = (0, 0.5, 0.5): 2.16 mₑ at 2° from a, 2.37 along b and 57 at 2° from the normal to the ab plane, with a harmonic mean of 3.32. Their density-of-states mass, that of one band with both spins which would hold as many carriers as all their valleys do, is 2.86 mₑ. At the edge's own wavevector, the next band of its spin lies 0.24 eV higher. Among the states within 0.1 eV of the edge, that vertical distance falls to about 0.15 eV. The other spin's edge lies about 0.86 eV higher.", "Holes, whose edge lies at Γ: 0.70 mₑ along b, 26.7 at 13° from [101] and 73 at 6° from [10−1], with a harmonic mean of 2.03. Their density-of-states mass, that of one band with both spins which would hold as many carriers as all their valleys do, is 2.92 mₑ. At the edge's own wavevector, the next band of its spin lies 0.49 eV lower. Among the states within 0.1 eV of the edge, that vertical distance falls to about 0.39 eV. The other spin's edge lies about 1.60 eV lower.", "The gap of these bands, 0.54 eV, is well under HSE06's, 2.54, so their edges may be other states than the real ones, or have other shapes.", "The remaining notes are on the crystal's structure and ground state.", "The magnetic order is undecided, since the lowest states are too close to rank with confidence."], "on_the_method": {"known_error": "We have no test on magnets or on bands as narrow as its electrons', whose masses depend strongly on the functional, and whose real carriers often hop as small polarons."}}, "run_times": {"this_property": ["r²SCAN+rVV10 single point with band energies, 5 runs (8 atoms, 200 k-points, spin-polarised): from 20 s (bands at 254 k-points) to 45 s (bands at 74 k-points) on 16 vCPUs (Intel Xeon), summing to 2.5 min.", "BoltzTraP2, band interpolation and Boltzmann transport (8 atoms, 5 bands, 579 irreducible k-points): 5 s on 4 vCPUs (AMD EPYC).", "Together these used 41 vCPU-minutes."]}}